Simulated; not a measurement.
{"material": "amorphous SiO₂/largely crystalline HfO₂ with an oxide layer of 50% Gd and 50% Sc, at 3.6×10¹⁴ cations/cm²", "family": "thinner and thicker dipole layers between amorphous silica and largely crystalline hafnia", "design": {"dopant": "Gd", "codopant": "Sc", "share": 50, "cations": 4}, "added_cations_1e14_per_cm2": {"Gd": 1.81, "Sc": 1.81}, "method": "Learned potentials made this structure. NEP89 quenched the two films, and PET-MAD relaxed them, and then, with every mass set to 25 u, melted the middle of the stack at 5000 K, held it at 3200 K for 4.5 ps, cooled it to 1400 K in 9 ps and then to 100 K, and relaxed it. r²SCAN in VASP at 420 eV (PAW, Γ point, dipole correction) then relaxed it for up to 12 steps, towards 0.12 eV/Å. Atoms tagged 0 stayed where the potentials put them, and those tagged 2 moved as one body. A threshold shift is the vacuum step of a blank, which is the same stack with a layer of HfO₂, less this stack's. The learned potential is poor for open 4f shells, so it melted Y in place of Gd, and only the DFT relaxation tells the two apart. There Gd is trivalent, with its 4f electrons held in the core, so their levels are left out of the gap. Our DFT code has no PAW file of Eu, Gd or Yb with 4f in the core, so VASP calculated these cells. The undoped ones are our DFT code's. The blank's layer has as many cations as this one. What HSE06 adds to the blank is taken from a blank with eight. No cell was tested for whether bonds still join the silica to the hafnia.", "check_against_measurements": "At this dose the method failed its check. With La, Al and Y, mean shifts from the blank were 0.165 V off, where predicting no shift gives 0.166, though the three came out in the measured order. From the stack with no layer, which wasn't the check's zero, they were 0.05 V off. The measured values were interpolated or scaled from other doses, and the other elements and quantities are unchecked at this one. Measured with Gd alone, in other stacks: about −0.35 V from a cap of unknown dose, though +0.11 V without the gate's silicon overlayer (Caraveo-Frescas et al., Applied Physics Letters, 2012). Measured with Sc alone, in other stacks: −0.05 V for a whole film of its oxide, with fixed charge taken out (Adachi et al., ECS Transactions 11(4), 157, 2007).", "limits": "There is no silicon channel, gate metal or fixed charge, and the layer was put at the interface by hand. The potentials have no explicit long-range electrostatics. PET-MAD's energies favour large dipoles more than r²SCAN's do, so it probably exaggerates differences between layers. The slab's free faces can set its gap. The melt's height is fixed by an assumed volume for each oxide, which the added thickness mostly repeats.", "note": "This is one small glass. Its step scatters from glass to glass by 0.6 to 1.2 V, depending on the layer, so only the mean of many is a prediction. A state's shares are of its weight inside VASP's PAW spheres, and another division would give other shares.", "zero_of_the_shifts": "The blank only adds HfO₂ to HfO₂, which should shift nothing, yet its vacuum step lies 0.21 ± 0.05 V from that of the stack with no layer, for an unknown cause. So the zero of these shifts is unsure by about that much, and those from the blank were mostly more negative than the measured ones. This layer's mean shift is negative from the blank and positive from the stack with no layer, so the calculation doesn't show which way it moves a threshold.", "threshold_shift_of_all_cells_V": {"mean": -0.132, "standard_error": 0.083, "cells": 128, "mean_from_the_stack_with_no_layer": 0.081}, "r2SCAN": {"vacuum_step_hafnia_less_silica_eV": -0.95, "slab_gap_eV": 3.968, "highest_filled_state_shares": {"O": 0.93, "Si": 0.0, "Hf": 0.07, "Sc": 0.0, "Gd": 0.0}, "lowest_empty_state_shares": {"O": 0.14, "Si": 0.0, "Hf": 0.86, "Sc": 0.0, "Gd": 0.0}, "threshold_shift_V": -0.688, "largest_force_left_eV_per_angstrom": 0.296, "dopants": {"Gd": {"effective_coordination_number": 4.72, "oxygen_bond_angstrom": 2.269, "share_of_its_oxygens_on_Si": 0.7, "share_of_its_oxygens_on_Hf": 0.5}, "Sc": {"effective_coordination_number": 4.12, "oxygen_bond_angstrom": 2.033, "share_of_its_oxygens_on_Si": 0.5, "share_of_its_oxygens_on_Hf": 0.38}}, "Si_O_Si_bridges": 39, "oxygens_on_one_Si": 18, "O_O_bonds": 0}, "HSE06_on_that_structure": {"slab_gap_eV": 4.988}, "structure_from_the_learned_potentials": {"cell_angstrom": [10.5, 10.5, 28.0], "elements": "O O Si O Si O Si O O O O Si O Si O O Si O O O O O O Si O O O O Si O O O Si Si Si O O Si O O Si O Si O O Si Si O O Si O Si Si O Si Si O O O O O O O O O O O Si O O Si Si O O Hf Hf O O O Hf Hf O O O O Hf Hf O Hf O Hf Hf O O O O O O O Hf Hf O O O O O O O O O Hf Hf O O O Hf Hf O O Hf O Hf O O O O Hf O Hf Hf O Hf Hf O O O O O Hf O Hf O O O Sc O O O O Sc Gd O O Gd", "tags": "0000110011101101010100000011000010000101101100111010111101000110010010101112212211121221222121112122111121111221121212222122211122211222121212211111111111", "positions_angstrom": [[2.664, 7.051, 7.638], [5.564, 3.476, 8.109], [6.219, 0.589, 7.139], [2.446, 10.055, 9.049], [3.207, 5.286, 15.274], [8.052, 9.892, 10.287], [6.163, 3.412, 6.608], [1.375, 8.033, 5.605], [7.59, 8.178, 12.886], [6.374, 6.643, 10.034], [10.099, 5.611, 17.535], [8.824, 4.387, 7.427], [5.043, 5.925, 12.171], [4.758, 1.857, 11.312], [7.292, 1.156, 8.251], [9.888, 7.184, 12.918], [5.41, 6.345, 6.115], [3.884, 7.079, 10.043], [6.736, 7.254, 5.806], [0.335, 10.341, 10.195], [0.376, 8.959, 7.856], [8.032, 5.595, 8.107], [9.531, 3.603, 8.667], [0.558, 3.048, 8.689], [3.46, 4.846, 8.687], [6.916, 9.828, 6.405], [4.095, 4.359, 14.243], [6.099, 1.3, 10.59], [0.179, 8.973, 6.258], [4.008, 6.889, 5.421], [3.392, 2.081, 8.709], [5.607, 4.732, 5.791], [1.068, 3.455, 11.783], [7.649, 8.38, 6.597], [3.836, 6.4, 8.565], [9.908, 4.815, 6.286], [5.872, 1.86, 6.142], [7.242, 1.196, 14.064], [5.21, 6.528, 7.714], [1.185, 7.875, 10.143], [9.401, 0.086, 10.963], [7.77, 8.082, 8.207], [5.18, 7.057, 11.041], [8.732, 6.915, 10.549], [9.162, 8.438, 5.959], [3.307, 0.58, 8.087], [7.759, 6.801, 9.206], [9.876, 10.219, 12.437], [1.609, 2.122, 12.626], [0.934, 4.253, 6.181], [1.922, 4.788, 12.005], [4.21, 3.451, 8.973], [7.466, 0.907, 9.856], [3.608, 0.767, 11.291], [1.091, 9.18, 9.262], [6.16, 9.058, 13.044], [0.987, 2.714, 5.559], [4.562, 3.326, 10.556], [1.383, 4.032, 7.71], [1.86, 5.415, 5.547], [4.829, 0.07, 7.835], [1.08, 2.992, 10.203], [8.81, 1.587, 10.553], [2.594, 0.757, 6.632], [7.766, 3.491, 6.627], [4.877, 2.462, 12.831], [0.278, 0.039, 5.752], [2.464, 6.873, 6.018], [5.32, 8.509, 11.761], [0.528, 1.597, 7.941], [8.464, 6.914, 12.187], [1.073, 1.298, 6.411], [7.245, 3.893, 17.595], [2.5, 7.071, 18.235], [8.501, 5.204, 18.494], [2.465, 8.75, 22.158], [0.994, 8.753, 20.765], [9.868, 3.436, 18.877], [8.965, 8.761, 20.557], [2.467, 1.748, 22.158], [8.816, 4.036, 13.766], [8.026, 0.158, 17.859], [6.191, 1.531, 15.314], [1.319, 0.001, 22.579], [3.305, 0.283, 14.488], [2.466, 5.246, 22.156], [10.382, 3.499, 21.042], [7.854, 7.043, 18.473], [7.719, 5.252, 22.142], [3.764, 6.999, 22.528], [5.129, 7.0, 21.052], [3.425, 2.051, 18.503], [3.763, 10.499, 22.533], [2.014, 4.202, 15.554], [4.813, 3.433, 18.792], [5.67, 9.037, 17.248], [8.966, 1.75, 20.56], [6.627, 4.389, 14.881], [0.998, 5.249, 20.759], [5.127, 0.0, 21.055], [3.491, 5.453, 18.518], [5.391, 8.999, 14.459], [4.2, 0.139, 18.788], [0.564, 9.176, 15.041], [3.711, 8.754, 20.572], [6.623, 0.123, 12.972], [10.076, 3.749, 12.339], [2.23, 3.748, 18.309], [4.102, 2.004, 16.565], [6.241, 8.752, 20.759], [5.13, 3.499, 21.052], [9.352, 9.214, 14.255], [9.702, 3.923, 15.417], [6.243, 1.748, 20.766], [0.328, 1.919, 16.947], [10.384, 7.001, 21.041], [7.623, 8.762, 17.508], [9.016, 7.004, 22.51], [6.573, 10.498, 22.577], [7.718, 8.752, 22.144], [8.969, 5.252, 20.557], [3.9, 8.597, 18.381], [1.319, 3.5, 22.579], [9.014, 0.003, 22.52], [3.715, 1.747, 20.572], [8.291, 8.426, 15.736], [9.5, 1.38, 18.334], [0.115, 0.052, 19.042], [7.721, 1.749, 22.148], [10.381, 0.003, 21.045], [3.763, 3.496, 22.528], [4.771, 10.386, 15.857], [0.499, 3.887, 16.997], [6.243, 5.252, 20.758], [6.574, 3.504, 22.573], [1.321, 6.998, 22.573], [4.938, 6.908, 18.961], [9.014, 3.502, 22.513], [5.766, 3.493, 16.459], [3.715, 5.246, 20.572], [5.746, 4.32, 13.09], [0.997, 1.752, 20.763], [6.575, 7.002, 22.572], [3.239, 9.269, 16.585], [1.888, 0.111, 11.906], [7.762, 5.501, 12.689], [2.754, 6.709, 14.736], [2.192, 8.86, 12.711], [8.568, 0.538, 14.658], [2.408, 8.783, 14.761], [1.461, 6.919, 12.013], [4.268, 5.13, 16.594], [7.498, 2.611, 13.252], [2.953, 2.381, 14.34]]}, "structure_after_r2SCAN": {"cell_angstrom": [10.5, 10.5, 28.0], "elements": "O O Si O Si O Si O O O O Si O Si O O Si O O O O O O Si O O O O Si O O O Si Si Si O O Si O O Si O Si O O Si Si O O Si O Si Si O Si Si O O O O O O O O O O O Si O O Si Si O O Hf Hf O O O Hf Hf O O O O Hf Hf O Hf O Hf Hf O O O O O O O Hf Hf O O O O O O O O O Hf Hf O O O Hf Hf O O Hf O Hf O O O O Hf O Hf Hf O Hf Hf O O O O O Hf O Hf O O O Sc O O O O Sc Gd O O Gd", "tags": "0000110011101101010100000011000010000101101100111010111101000110010010101112212211121221222121112122111121111221121212222122211122211222121212211111111111", "positions_angstrom": [[2.664, 7.051, 7.638], [5.564, 3.476, 8.109], [6.219, 0.589, 7.139], [2.446, 10.055, 9.049], [3.408, 5.392, 15.077], [8.075, 9.88, 10.272], [6.163, 3.412, 6.608], [1.375, 8.033, 5.605], [7.687, 8.214, 12.815], [6.409, 6.654, 10.017], [10.404, 5.721, 17.449], [8.824, 4.387, 7.427], [5.08, 6.049, 12.152], [4.836, 1.888, 11.302], [7.292, 1.156, 8.251], [9.968, 7.201, 12.863], [5.41, 6.345, 6.115], [3.918, 7.126, 10.017], [6.736, 7.254, 5.806], [0.34, 10.316, 10.149], [0.376, 8.959, 7.856], [8.032, 5.595, 8.107], [9.531, 3.603, 8.667], [0.558, 3.048, 8.689], [3.46, 4.846, 8.687], [6.916, 9.828, 6.405], [4.237, 4.423, 14.056], [6.122, 1.28, 10.546], [0.179, 8.973, 6.258], [4.008, 6.889, 5.421], [3.392, 2.081, 8.709], [5.607, 4.732, 5.791], [1.102, 3.489, 11.755], [7.649, 8.38, 6.597], [3.836, 6.4, 8.565], [9.908, 4.815, 6.286], [5.872, 1.86, 6.142], [7.477, 1.205, 14.024], [5.21, 6.528, 7.714], [1.225, 7.842, 10.13], [9.428, 0.074, 10.94], [7.77, 8.082, 8.207], [5.23, 7.15, 11.002], [8.802, 6.947, 10.483], [9.162, 8.438, 5.959], [3.307, 0.58, 8.087], [7.787, 6.805, 9.193], [9.946, 10.225, 12.4], [1.521, 2.132, 12.61], [0.934, 4.253, 6.181], [2.107, 4.716, 11.973], [4.21, 3.451, 8.973], [7.495, 0.893, 9.842], [3.616, 0.885, 11.299], [1.106, 9.146, 9.255], [6.29, 9.139, 12.958], [0.987, 2.714, 5.559], [4.638, 3.36, 10.542], [1.383, 4.032, 7.71], [1.86, 5.415, 5.547], [4.829, 0.07, 7.835], [1.102, 2.983, 10.187], [8.846, 1.575, 10.517], [2.594, 0.757, 6.632], [7.766, 3.491, 6.627], [5.078, 2.501, 12.793], [0.278, 0.039, 5.752], [2.464, 6.873, 6.018], [5.436, 8.621, 11.661], [0.528, 1.597, 7.941], [8.545, 6.958, 12.115], [1.073, 1.298, 6.411], [7.5, 3.911, 17.367], [2.736, 7.112, 18.015], [8.749, 5.246, 18.259], [2.772, 8.796, 21.873], [1.301, 8.799, 20.48], [10.118, 3.455, 18.612], [9.272, 8.807, 20.272], [2.774, 1.794, 21.872], [8.889, 4.159, 13.712], [8.287, 0.162, 17.713], [6.418, 1.578, 15.261], [1.626, 0.048, 22.294], [3.475, 0.354, 14.41], [2.773, 5.292, 21.87], [10.689, 3.546, 20.757], [8.036, 7.038, 18.313], [8.026, 5.298, 21.857], [4.071, 7.045, 22.243], [5.436, 7.047, 20.767], [3.617, 2.118, 18.273], [4.069, 10.545, 22.248], [2.189, 4.362, 15.411], [5.061, 3.476, 18.502], [5.884, 9.073, 17.068], [9.272, 1.797, 20.275], [6.776, 4.427, 14.706], [1.304, 5.295, 20.474], [5.434, 0.046, 20.77], [3.73, 5.511, 18.274], [5.504, 9.099, 14.358], [4.454, 0.223, 18.439], [0.725, 9.152, 14.935], [4.018, 8.8, 20.287], [6.826, 0.18, 12.902], [10.137, 3.985, 12.234], [2.464, 3.821, 18.122], [4.254, 2.098, 16.354], [6.548, 8.798, 20.474], [5.437, 3.546, 20.767], [9.505, 9.163, 14.189], [9.843, 4.085, 15.324], [6.55, 1.795, 20.48], [0.623, 2.004, 16.663], [10.691, 7.047, 20.756], [7.81, 8.775, 17.396], [9.323, 7.05, 22.225], [6.88, 10.544, 22.292], [8.025, 8.798, 21.859], [9.276, 5.299, 20.272], [4.13, 8.63, 18.151], [1.626, 3.547, 22.294], [9.321, 0.049, 22.235], [4.022, 1.793, 20.286], [8.464, 8.352, 15.648], [9.78, 1.411, 18.04], [0.424, 0.126, 18.764], [8.028, 1.796, 21.863], [10.688, 0.049, 20.76], [4.07, 3.542, 22.243], [4.922, 10.496, 15.78], [0.726, 3.979, 16.822], [6.55, 5.298, 20.473], [6.881, 3.55, 22.288], [1.628, 7.044, 22.288], [5.182, 6.942, 18.699], [9.321, 3.548, 22.228], [5.966, 3.518, 16.318], [4.022, 5.293, 20.287], [5.848, 4.41, 12.938], [1.304, 1.798, 20.478], [6.882, 7.048, 22.287], [3.419, 9.303, 16.435], [1.873, 0.167, 11.827], [7.8, 5.561, 12.571], [2.933, 6.79, 14.481], [2.298, 8.935, 12.59], [8.742, 0.476, 14.669], [2.601, 8.876, 14.632], [1.621, 6.897, 12.034], [4.488, 5.229, 16.366], [7.801, 2.587, 13.22], [3.024, 2.447, 14.216]]}, "run_times": ["melt and quench of 2 cells with the learned potential PET-MAD, 64 runs (154 atoms): 2,725 to 5,747 s each on 4 vCPUs (AMD EPYC, Intel Xeon).", "r²SCAN relaxation in VASP, 128 runs (154 atoms): 889 to 4,118 s each on 16 vCPUs (AMD EPYC, Intel Xeon).", "HSE06 single point in VASP, 4 runs (154 atoms): 1,072 to 1,148 s each on 16 vCPUs (AMD EPYC, Intel Xeon)."]}